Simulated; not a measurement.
{"material": "amorphous SiO₂/largely crystalline HfO₂ with an oxide layer of 75% Ti and 25% Bi", "family": "dipole layers between amorphous silica and largely crystalline hafnia", "design": {"dopant": "Ti", "codopant": "Bi", "share": 25}, "added_cations_1e14_per_cm2": {"Bi": 1.81, "Ti": 5.44}, "method": "Learned potentials made this structure. NEP89 quenched the two films, and PET-MAD relaxed them, and then, with every mass set to 25 u, melted the middle of the stack at 5000 K, held it at 3200 K for 4.5 ps, cooled it to 1400 K in 9 ps and then to 100 K, and relaxed it. r²SCAN at 500 eV (PAW, Γ point, dipole correction) then relaxed it for up to 12 steps, towards 0.12 eV/Å. Atoms tagged 0 stayed where the potentials put them, and those tagged 2 moved as one body. The undoped stacks' and crystalline oxides' values were calculated beforehand in the DFT code, with the same PAW files. A threshold shift is the vacuum step of a blank, which is the same stack with a layer of HfO₂, less this stack's.", "check_against_measurements": "This method missed its check: for six elements, differences between mean shifts were 0.32 V off, where 0.25 was allowed and predicting no change gives 0.44. That supports a large change's direction, and not its size. The other quantities are unchecked. No measured shift was compared for Bi. Measured with Ti alone, in other stacks: about +0.25 V for 1 nm of its oxide (Maeng et al., Applied Physics Letters 96, 082905, 2010).", "limits": "There is no silicon channel, gate metal or fixed charge, and the layer was put at the interface by hand. The potentials have no explicit long-range electrostatics. PET-MAD's energies favour large dipoles more than r²SCAN's do, so it probably exaggerates differences between layers. The slab's free faces can set its gap. The melt's height is fixed by an assumed volume for each oxide, which the added thickness mostly repeats.", "note": "This is one small glass. Its step scatters from glass to glass by 0.6 to 1.2 V, depending on the layer, so only the mean of many is a prediction. A state's shares are as the DFT code divides it among the atoms, and another division would give other shares.", "zero_of_the_shifts": "The blank only adds HfO₂ to HfO₂, which should shift nothing, yet its vacuum step lies 0.26 ± 0.05 V from that of the stack with no layer, for an unknown cause. So the zero of these shifts is unsure by about that much, and those from the blank were mostly more negative than the measured ones.", "threshold_shift_of_all_cells_V": {"mean": -0.28, "standard_error": 0.057, "cells": 126, "mean_from_the_stack_with_no_layer": -0.018}, "r2SCAN": {"vacuum_step_hafnia_less_silica_eV": -1.065, "slab_gap_eV": 3.298, "highest_filled_state_shares": {"O": 0.94, "Si": 0.0, "Hf": 0.05, "Bi": 0.0, "Ti": 0.0}, "lowest_empty_state_shares": {"O": 0.25, "Si": 0.01, "Hf": 0.06, "Bi": 0.07, "Ti": 0.61}, "threshold_shift_V": -0.61, "largest_force_left_eV_per_angstrom": 0.073, "dopants": {"Bi": {"effective_coordination_number": 3.21, "oxygen_bond_angstrom": 2.157, "share_of_its_oxygens_on_Si": 0.57, "share_of_its_oxygens_on_Hf": 0.29}, "Ti": {"effective_coordination_number": 4.33, "oxygen_bond_angstrom": 1.862, "share_of_its_oxygens_on_Si": 0.44, "share_of_its_oxygens_on_Hf": 0.52}}, "Si_O_Si_bridges": 38, "oxygens_on_one_Si": 20, "O_O_bonds": 0}, "structure_from_the_learned_potentials": {"cell_angstrom": [10.5, 10.5, 29.0], "elements": "O O O Si O O O Si Si Si O O O O Si O O O O O O O O O O Si Si O O O Si Si O Si O O Si O O O Si Si Si O Si O O Si O O O O O O O O Si O Si O O Si Si O Si O Si Si O Si O O O Hf O O Hf O O Hf O O O Hf O O Hf Hf Hf O O Hf Hf O O O Hf Hf O O O O O O O Hf O Hf Hf Hf O O O O O O O Hf O O Hf O O Hf O Hf O O O Hf Hf O Hf O O O O O O O O Hf Hf O O O O O O Bi Ti Ti Ti Ti O O O O O O O O Bi Ti Ti O O", "tags": "10011101101011011000001010011010111000100000101001110010001011000011011122122111111212222111221121222212211112121222111122112111111121211222212111111111111111111111111", "positions_angstrom": [[6.559, 10.267, 12.713], [8.244, 7.063, 5.138], [1.873, 1.411, 6.957], [2.944, 5.442, 11.356], [10.281, 7.272, 13.513], [2.325, 6.264, 10.112], [1.326, 9.439, 7.226], [6.932, 5.926, 10.981], [0.158, 3.062, 9.33], [7.905, 9.722, 8.434], [9.683, 4.737, 13.877], [9.821, 8.393, 6.416], [5.989, 7.222, 10.826], [1.752, 5.156, 12.382], [4.308, 3.884, 6.346], [2.529, 0.5, 12.027], [3.676, 4.167, 10.59], [9.495, 9.501, 8.763], [7.973, 9.884, 5.223], [5.726, 4.216, 5.623], [7.394, 2.097, 5.49], [3.8, 10.243, 7.452], [3.096, 5.442, 15.207], [7.485, 3.846, 7.54], [7.457, 5.722, 9.467], [7.238, 3.66, 5.927], [0.405, 1.994, 6.707], [0.097, 2.198, 10.686], [6.146, 4.659, 11.576], [1.698, 5.361, 7.693], [3.525, 3.84, 14.89], [2.68, 9.256, 8.074], [1.747, 3.399, 9.128], [2.705, 9.621, 11.241], [5.54, 2.106, 11.647], [7.784, 0.582, 7.553], [1.443, 4.853, 6.163], [3.001, 4.612, 5.652], [3.941, 6.427, 12.156], [8.394, 4.509, 5.148], [8.338, 4.94, 8.398], [3.43, 1.327, 7.347], [1.965, 6.646, 8.632], [0.536, 7.417, 8.689], [4.94, 7.679, 11.965], [4.382, 4.26, 7.95], [9.571, 4.279, 9.318], [0.031, 8.687, 7.819], [7.431, 8.528, 7.395], [2.409, 9.698, 9.625], [4.225, 9.036, 11.439], [0.444, 6.231, 16.014], [0.649, 3.451, 6.07], [0.347, 5.81, 5.359], [6.99, 9.929, 9.746], [4.195, 2.248, 6.259], [9.213, 5.822, 5.674], [9.158, 5.789, 7.301], [5.723, 3.436, 12.577], [9.852, 1.128, 5.826], [7.0, 3.368, 13.604], [6.367, 9.276, 14.016], [8.248, 0.815, 5.999], [3.086, 7.684, 8.014], [8.273, 8.459, 5.98], [10.147, 2.132, 8.102], [6.973, 6.615, 16.647], [3.404, 3.472, 9.14], [3.798, 1.894, 8.819], [9.594, 1.431, 11.687], [5.325, 9.738, 15.135], [4.401, 3.724, 13.494], [9.202, 0.947, 21.586], [5.279, 9.783, 22.287], [1.945, 3.397, 14.531], [4.005, 2.641, 23.484], [5.478, 6.104, 21.974], [7.673, 0.314, 17.504], [5.24, 9.625, 20.081], [2.046, 4.025, 19.621], [3.44, 4.986, 18.174], [10.307, 9.854, 19.54], [5.54, 5.81, 16.574], [2.898, 7.666, 23.231], [9.598, 7.825, 21.159], [1.11, 4.317, 21.791], [5.372, 2.571, 21.944], [7.832, 0.904, 23.122], [0.44, 6.313, 21.774], [4.183, 3.191, 16.161], [8.321, 1.498, 15.274], [6.43, 9.507, 18.337], [2.658, 4.32, 23.094], [3.459, 9.621, 23.679], [8.936, 3.843, 21.287], [7.268, 6.588, 20.976], [0.04, 2.515, 22.051], [1.053, 8.399, 16.461], [6.077, 8.052, 22.776], [6.927, 5.891, 23.472], [3.864, 4.224, 21.448], [6.392, 4.289, 21.567], [9.07, 3.712, 16.08], [8.792, 9.425, 23.084], [1.204, 8.261, 22.321], [1.161, 5.28, 14.268], [0.79, 2.366, 20.069], [4.953, 3.462, 18.061], [7.83, 4.908, 19.812], [8.053, 7.525, 22.646], [2.893, 2.265, 18.726], [9.201, 2.574, 23.604], [6.07, 4.795, 19.006], [1.527, 2.65, 23.656], [1.628, 6.075, 23.535], [1.182, 0.658, 22.116], [3.111, 0.54, 14.983], [9.449, 7.903, 18.995], [4.654, 0.057, 17.67], [5.229, 2.31, 19.773], [10.289, 9.754, 21.523], [3.932, 7.694, 21.573], [3.029, 8.028, 15.989], [4.02, 0.68, 19.503], [6.216, 10.461, 23.862], [9.874, 5.006, 17.414], [4.075, 7.561, 18.33], [9.545, 8.577, 17.076], [0.972, 4.21, 18.058], [2.747, 7.95, 19.672], [0.942, 0.807, 18.612], [6.58, 2.72, 17.184], [7.964, 4.217, 22.969], [9.752, 5.896, 19.516], [6.495, 0.842, 21.558], [1.976, 6.178, 20.374], [10.061, 1.161, 17.286], [6.726, 2.656, 23.452], [9.357, 5.95, 22.982], [3.882, 0.844, 21.608], [4.083, 5.932, 23.493], [8.962, 10.156, 15.922], [2.757, 1.04, 23.255], [6.547, 8.123, 16.959], [1.707, 8.488, 11.856], [8.118, 6.328, 12.032], [0.28, 9.762, 15.072], [1.935, 10.111, 17.209], [2.399, 9.97, 19.798], [10.195, 8.371, 11.595], [3.846, 6.317, 16.95], [8.768, 6.309, 13.743], [8.597, 3.032, 14.339], [6.546, 0.626, 11.179], [1.129, 7.754, 18.423], [8.734, 3.54, 18.544], [10.08, 10.431, 12.065], [5.751, 7.907, 13.349], [8.094, 6.212, 17.801], [8.107, 1.492, 11.085], [9.675, 2.245, 13.084], [7.872, 9.119, 14.581], [1.447, 0.962, 13.837], [8.253, 2.259, 17.243], [3.76, 9.887, 16.119], [7.785, 8.747, 19.482], [7.713, 6.349, 15.223]]}, "structure_after_r2SCAN": {"cell_angstrom": [10.5, 10.5, 29.0], "elements": "O O O Si O O O Si Si Si O O O O Si O O O O O O O O O O Si Si O O O Si Si O Si O O Si O O O Si Si Si O Si O O Si O O O O O O O O Si O Si O O Si Si O Si O Si Si O Si O O O Hf O O Hf O O Hf O O O Hf O O Hf Hf Hf O O Hf Hf O O O Hf Hf O O O O O O O Hf O Hf Hf Hf O O O O O O O Hf O O Hf O O Hf O Hf O O O Hf Hf O Hf O O O O O O O O Hf Hf O O O O O O Bi Ti Ti Ti Ti O O O O O O O O Bi Ti Ti O O", "tags": "10011101101011011000001010011010111000100000101001110010001011000011011122122111111212222111221121222212211112121222111122112111111121211222212111111111111111111111111", "positions_angstrom": [[6.702, 10.146, 12.753], [8.244, 7.063, 5.138], [1.873, 1.411, 6.957], [3.005, 5.402, 11.314], [10.487, 6.993, 13.485], [2.292, 6.237, 10.119], [1.326, 9.439, 7.226], [7.012, 5.871, 10.984], [0.177, 3.057, 9.326], [7.905, 9.722, 8.434], [9.825, 4.472, 13.763], [9.821, 8.393, 6.416], [6.063, 7.156, 10.814], [1.873, 4.998, 12.355], [4.308, 3.884, 6.346], [2.659, 0.5, 11.98], [3.76, 4.162, 10.547], [9.495, 9.501, 8.763], [7.973, 9.884, 5.223], [5.726, 4.216, 5.623], [7.394, 2.097, 5.49], [3.8, 10.243, 7.452], [3.251, 5.052, 15.202], [7.485, 3.846, 7.54], [7.459, 5.717, 9.444], [7.238, 3.66, 5.927], [0.405, 1.994, 6.707], [0.185, 2.131, 10.637], [6.279, 4.578, 11.591], [1.698, 5.361, 7.693], [3.723, 3.49, 14.823], [2.68, 9.256, 8.074], [1.763, 3.422, 9.123], [2.824, 9.596, 11.239], [5.69, 2.013, 11.549], [7.784, 0.582, 7.553], [1.443, 4.853, 6.163], [3.001, 4.612, 5.652], [3.984, 6.395, 12.106], [8.394, 4.509, 5.148], [8.338, 4.94, 8.398], [3.43, 1.327, 7.347], [1.965, 6.646, 8.632], [0.536, 7.417, 8.689], [5.004, 7.626, 11.927], [4.382, 4.26, 7.95], [9.577, 4.267, 9.32], [0.031, 8.687, 7.819], [7.431, 8.528, 7.395], [2.43, 9.653, 9.64], [4.352, 9.012, 11.389], [0.661, 5.851, 15.944], [0.649, 3.451, 6.07], [0.347, 5.81, 5.359], [6.986, 9.869, 9.74], [4.195, 2.248, 6.259], [9.213, 5.822, 5.674], [9.158, 5.789, 7.301], [5.92, 3.293, 12.529], [9.852, 1.128, 5.826], [7.212, 3.119, 13.512], [6.59, 9.052, 13.974], [8.248, 0.815, 5.999], [3.086, 7.684, 8.014], [8.273, 8.459, 5.98], [10.147, 2.132, 8.102], [7.196, 6.213, 16.584], [3.418, 3.464, 9.124], [3.798, 1.894, 8.819], [9.778, 1.252, 11.63], [5.707, 9.483, 15.228], [4.61, 3.54, 13.45], [9.461, 0.466, 21.464], [5.537, 9.302, 22.165], [2.163, 3.02, 14.402], [4.263, 2.16, 23.362], [5.736, 5.623, 21.852], [7.938, -0.073, 17.404], [5.471, 9.164, 19.966], [2.303, 3.561, 19.516], [3.728, 4.506, 18.093], [10.544, 9.421, 19.417], [5.77, 5.401, 16.488], [3.156, 7.185, 23.109], [9.866, 7.352, 21.03], [1.369, 3.836, 21.669], [5.63, 2.09, 21.822], [8.09, 0.423, 23.0], [0.699, 5.832, 21.652], [4.366, 2.75, 16.047], [8.562, 1.101, 15.139], [6.693, 9.126, 18.257], [2.916, 3.838, 22.972], [3.717, 9.14, 23.557], [9.196, 3.37, 21.166], [7.53, 6.117, 20.847], [0.298, 2.034, 21.929], [1.297, 7.997, 16.359], [6.336, 7.571, 22.654], [7.185, 5.41, 23.35], [4.123, 3.743, 21.327], [6.651, 3.808, 21.445], [9.394, 3.309, 15.969], [9.05, 8.944, 22.963], [1.462, 7.78, 22.199], [1.295, 4.89, 14.221], [1.028, 1.912, 19.948], [5.228, 2.971, 17.939], [8.074, 4.44, 19.704], [8.312, 7.044, 22.524], [3.118, 1.792, 18.617], [9.459, 2.093, 23.482], [6.32, 4.309, 18.886], [1.786, 2.168, 23.534], [1.887, 5.594, 23.413], [1.44, 0.177, 21.994], [3.38, 0.017, 14.778], [9.673, 7.475, 18.881], [4.901, -0.357, 17.595], [5.488, 1.818, 19.64], [10.548, 9.273, 21.401], [4.19, 7.213, 21.451], [3.282, 7.649, 15.885], [4.227, 0.214, 19.4], [6.474, 9.98, 23.74], [10.145, 4.592, 17.356], [4.282, 7.117, 18.235], [9.776, 8.176, 16.969], [1.252, 3.776, 17.933], [2.969, 7.5, 19.582], [1.176, 0.38, 18.491], [6.856, 2.344, 16.989], [8.223, 3.736, 22.848], [10.004, 5.44, 19.392], [6.754, 0.361, 21.436], [2.218, 5.702, 20.243], [10.323, 0.749, 17.139], [6.984, 2.175, 23.33], [9.615, 5.469, 22.86], [4.14, 0.363, 21.486], [4.342, 5.451, 23.371], [9.196, 9.739, 15.8], [3.016, 0.559, 23.133], [6.799, 7.722, 16.911], [1.903, 8.457, 11.956], [8.257, 6.242, 11.97], [0.496, 9.348, 14.988], [2.194, 9.713, 17.095], [2.613, 9.505, 19.7], [10.423, 8.155, 11.606], [4.069, 5.864, 16.883], [8.946, 6.07, 13.667], [8.793, 2.706, 14.28], [6.681, 0.51, 11.208], [1.362, 7.327, 18.317], [8.995, 3.108, 18.416], [10.261, 10.243, 11.926], [5.813, 7.778, 13.312], [8.322, 5.783, 17.717], [8.263, 1.337, 11.102], [9.943, 2.006, 13.055], [8.127, 8.728, 14.382], [1.644, 0.67, 13.868], [8.52, 1.832, 17.113], [4.013, 9.468, 16.031], [8.04, 8.354, 19.408], [7.905, 5.99, 15.148]]}, "run_times": ["melt and quench of 2 cells with the learned potential PET-MAD, 64 runs (167 atoms): 2,158 to 6,281 s each on 4 vCPUs (AMD EPYC, Intel Xeon).", "r²SCAN relaxation, 128 runs (167 atoms): 103 to 1,185 s each on 16 vCPUs (AMD EPYC, Intel Xeon).", "HSE06 single point, 4 runs (167 atoms): 488 to 725 s each on 16 vCPUs (AMD EPYC, Intel Xeon)."]}